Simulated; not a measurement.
{"formula": "RbCaAs", "space_group": "P4/nmm", "property": "Bader charges", "method": {"name": "r²SCAN+rVV10, with Bader's analysis of the density", "program": "our DFT code", "known_error": "In our tests on over 100 crystals, our DFT code's and VASP's mean charges of an element differed by 0.01 e in the median, and by about 0.3 e at most, in perchlorates, where our DFT code's match a calculation with all the electrons."}, "notes": ["A Bader charge is not an oxidation state: in a salt it's usually smaller, and in an alloy it also counts how the atoms share the space.", "Our own script averages the atoms' charges, and gives any maximum of the density on a bond between two like atoms of a non-metal or metalloid to those atoms.", "The remaining notes are on the crystal's structure and ground state.", "The gap in r²SCAN+rVV10 is typically 20 to 30% too narrow, by our tests."], "structure": {"origin_choice": 2, "cell": {"a": 5.114, "c": 7.887}, "sites": [["Rb", "2c", 0.25, 0.25, 0.3733], ["Ca", "2a", 0.75, 0.25, 0], ["As", "2c", 0.25, 0.25, 0.8135]], "relaxed_in": "r²SCAN+rVV10", "starting_structure": "a calculated one from the Materials Project"}, "values": {"mean_charges_e": {"Rb": 0.72, "Ca": 1.37, "As": -2.09}, "mean_basin_volumes_Å3": {"Rb": 33.1, "Ca": 15.8, "As": 54.2}}, "ground_state": {"method": "r²SCAN+rVV10", "program": "our DFT code", "energy_above_hull_meV_per_atom": 0, "magnetic_order": "none"}, "run_times": {"this_property": ["Our DFT code, r²SCAN+rVV10 single point with Bader charges (6 atoms, 192 k-points): 15 s on 4 vCPUs (AMD EPYC)."]}}